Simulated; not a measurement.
{"formula": "Mg2FeWO6", "space_group": "P1", "property": "Bader charges", "method": {"name": "r²SCAN+U (U = 2.5 eV on Fe and 3 eV on W), with Bader's analysis of the density", "program": "our DFT code", "known_error": "In our tests on over 100 crystals, our DFT code's and VASP's mean charges of an element differed by 0.01 e in the median, and by about 0.3 e at most, in perchlorates, where our DFT code's match a calculation with all the electrons."}, "notes": ["Sites are numbered by element in the order of the structure's list, and are given only where an element's atoms differ by 0.05 e or more.", "A Bader charge is not an oxidation state: in a salt it's usually smaller, and in an alloy it also counts how the atoms share the space.", "Our own script averages the atoms' charges, and gives any maximum of the density on a bond between two like atoms of a non-metal or metalloid to those atoms.", "The values leave out spin–orbit coupling.", "The remaining notes are on the crystal's structure and ground state.", "In our tests on oxides, the gap in r²SCAN with a U missed measured ones by 0.5 eV on average, and was about as often too wide as too narrow.", "r²SCAN+U can choose the wrong magnetic order, or give one to a crystal that really has none."], "caution": "The crystal's structure or ground state is in some doubt; see the notes after the results.", "structure": {"cell": {"a": 5.147, "b": 5.157, "c": 5.49, "alpha": 117.08, "beta": 91.11, "gamma": 119.55}, "sites": [["Mg", "1a", 0, 0, 0], ["Mg", "1a", 0.5005, 0.9989, 0.4988], ["Fe", "1a", 0.2173, 0.4319, 0.6424], ["W", "1a", 0.7028, 0.4068, 0.1113], ["O", "1a", 0.0721, 0.8627, 0.302], ["O", "1a", 0.3221, 0.9389, 0.8347], ["O", "1a", 0.4413, 0.5152, 0.3039], ["O", "1a", 0.6076, 0.5124, 0.8243], ["O", "1a", 0.8052, 0.2397, 0.313], ["O", "1a", 0.8954, 0.2208, 0.8297]], "relaxed_in": "r²SCAN+U (U = 2.5 eV on Fe and 3 eV on W)", "starting_structure": "a calculated one from the Alexandria database"}, "values": {"mean_charges_e": {"Mg": 1.76, "Fe": 1.5, "W": 3.19, "O": -1.37}, "charges_of_unlike_sites_e": {"O1": -1.33, "O2": -1.4, "O3": -1.33, "O4": -1.41, "O5": -1.34, "O6": -1.41}, "mean_basin_volumes_Å3": {"Mg": 4.7, "Fe": 9.7, "W": 8.6, "O": 13.2}}, "ground_state": {"method": "r²SCAN+U", "program": "our DFT code", "energy_above_hull_meV_per_atom": 30, "magnetic_order": "antiferromagnetic"}, "notes_on_the_results": {"notes": ["The remaining notes are on the crystal's structure and ground state.", "The lowest calculated mixture of competing phases rests on the fitted energy of Fe, with which that metal's compounds are usually off by 0.1 eV for each of its atoms, and seldom by over 0.3. Alloys and other metal-rich compounds of Fe are left out in r²SCAN+U, and one of them might lower the mixture."]}, "run_times": {"this_property": ["Our DFT code, r²SCAN+U single point with Bader charges (20 atoms, 196 k-points, spin-polarised): 98 s on 16 vCPUs (AMD EPYC)."]}}